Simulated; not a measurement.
{"formula": "PdZn2Al", "space_group": "P6_3/mmc", "property": "plasma frequency and Fermi velocity", "method": {"name": "r²SCAN", "program": "The DFT code and BoltzTraP2 26.3.1", "known_error": "In our tests on 28 metals, its plasma frequencies missed the measured ones by 13% in the median and were mostly too high, most of all in the magnets Fe and FeSn, at 1.7 and 2.6 times the measured."}, "notes": ["BoltzTraP2 interpolated the bands from 364 irreducible k-points. The sums over the Fermi surface are at 300 K, without spin–orbit coupling. The plasma frequency is Drude's, unscreened. All electrons are taken to have one mean free path λ, which isn't calculated. Correlations that make electrons heavier are left out."], "structure": {"cell": {"a": 4.233, "c": 7.873}, "sites": [["Pd", "2c", "1/3", "2/3", 0.25], ["Zn", "4f", "1/3", "2/3", 0.5789], ["Al", "2b", 0, 0, 0.25]], "relaxed_in": "r²SCAN", "starting_structure": "a calculated one from the Alexandria database"}, "values": {"plasma_frequency_eV": 6.75, "rms_fermi_velocity_1e5_m_per_s": 11.2, "resistivity_times_mean_free_path_1e-16_ohm_m2": 12.5, "lowest_plasma_frequency_eV": 5.52, "highest_plasma_frequency_eV": 7.3, "resistivity_times_mean_free_path_along_best_axis_1e-16_ohm_m2": 11.2, "resistivity_times_mean_free_path_along_worst_axis_1e-16_ohm_m2": 16.4}, "ground_state": {"method": "r²SCAN", "program": "dft", "energy_above_hull_meV_per_atom": 67, "magnetic_order": "none"}, "notes_on_the_results": {"notes": ["The plasma frequency is 7.30 eV in the ab plane and 5.52 along c, with a root mean square of 6.75. On their own k-mesh, these sums have 0.21 states per eV and atom at the Fermi level.", "The resistivity times λ is 11.2 × 10⁻¹⁶ Ω m² in the ab plane and 16.4 along c, with a harmonic mean of 12.5."]}, "run_times": {"this_property": ["r²SCAN single point with band energies, 2 runs (8 atoms, 405 k-points): 10 s (bands at 64 k-points) and 16 s (bands at 150 k-points) on 4 vCPUs (AMD EPYC).", "r²SCAN single point with band energies, 3 runs (8 atoms, 405 k-points): from 8 s to 9 s (both of those: bands at 320 k-points) on 16 vCPUs (AMD EPYC), summing to 26 s.", "BoltzTraP2, band interpolation and Boltzmann transport, 3 runs (8 atoms, 6 bands): from 11 s (150 irreducible k-points) to 14 s (364 irreducible k-points) on 4 vCPUs (Intel Xeon), summing to 37 s.", "Together these used 11 vCPU-minutes."]}}